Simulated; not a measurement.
{"formula": "ZrTiFe4", "space_group": "F-43m", "property": "magnetic moments under pressure", "method": {"name": "r²SCAN, from cells of slightly less and more volume with the shape and atoms relaxed, at 0 K", "program": "dft", "known_error": "In our tests of r²SCAN on three strongly magnetic metals, the net moment's fall with pressure was within 12% of the measured one in two of them, but three times too small in YFe₂, and in 29 crystals whose d ln m/d ln V was 1 or more, another meta-GGA found no magnetic order in half, and typically differed by a factor of two in the rest."}, "notes": ["The remaining notes are on the crystal's structure and ground state.", "r²SCAN can give a metal moments that are too large, or that the real one lacks, and can choose the wrong order."], "caution": "The crystal's structure or ground state is in some doubt; see the notes after the results.", "structure": {"cell": {"a": 6.97}, "sites": [["Zr", "4a", 0, 0, 0], ["Ti", "4c", 0.25, 0.25, 0.25], ["Fe", "16e", 0.6247, 0.6247, 0.6247]], "relaxed_in": "r²SCAN", "starting_structure": "a calculated one from the Alexandria database"}, "values": {"log_moment_slope_with_log_volume": 1.09, "hydrostatic_bulk_modulus_GPa": 142}, "ground_state": {"method": "r²SCAN", "program": "dft", "energy_above_hull_meV_per_atom": 0, "magnetic_order": "ferrimagnetic"}, "notes_on_the_results": {"notes": ["With 2% less and more volume (steps of 0.02 in ln V), and the shape and atoms relaxed, in the same magnetic order, the pressure changes by +2.95 and −2.71 GPa, which is a bulk modulus of 142 GPa.", "The integral of the spin density's size, which is 2.21 μB per atom, changes by −2.21% when squeezed and by +2.14% when stretched, so d ln m/d ln V is 1.09. The net moment changes by −0.107 and +0.104 μB per formula unit.", "The remaining notes are on the crystal's structure and ground state.", "Learned potentials relaxed some other structures of this formula and put them higher, and DFT didn't calculate them, so one may still be lower."]}, "run_times": {"this_property": ["r²SCAN relaxation in a fixed cell, 3 runs (6 atoms, 1,024 k-points, spin-polarised): from 9 s (1 step) to 11 s (2 steps) on 16 vCPUs (AMD EPYC), summing to 30 s."]}}